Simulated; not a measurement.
{"formula": "CaSi2O5", "space_group": "C2/c", "property": "relaxed structure and ground state", "method": {"name": "vdW-DF3-opt2", "program": "VASP 6.6.1", "in_general": "The crystal is relaxed with density functional theory in VASP, a plane-wave PAW code, using vdW-DF3-opt2, a nonlocal van der Waals functional, with spin. DFT starts from a learned potential's guess (PET-MAD or PET-OMat) where that lies near the starting structure, and from the starting structure too where the guess goes far. A few collinear magnetic orders are tried wherever a moment survives, and the relaxation keeps the starting symmetry unless such an order lowers it. All this is at 0 K, for perfectly ordered crystals, without zero-point energy, spin–orbit coupling or a Hubbard U. VASP gives the energies, forces and stresses, and our own optimiser moves the atoms and the cell, with the stress corrected for the finite cutoff."}, "structure": {"cell": {"a": 6.357, "b": 8.428, "c": 6.575, "beta": 113.19}, "sites": [["Ca", "4e", 0, 0.3292, 0.25], ["Si", "4a", 0, 0, 0], ["Si", "4e", 0, 0.6857, 0.25], ["O", "4e", 0, 0.061, 0.25], ["O", "8f", 0.098, 0.2005, 0.6039], ["O", "8f", 0.1967, 0.4337, 0.9161]], "relaxed_in": "vdW-DF3-opt2", "starting_structure": "a guess that was made from an entry of the Crystallography Open Database, and that a learned potential may have relaxed", "before_relaxation": {"space_group": "C2/c", "cell": {"a": 6.407, "b": 8.484, "c": 6.623, "beta": 113.15}, "sites": [["Ca", "4e", 0, 0.3291, 0.25], ["Si", "4a", 0, 0, 0], ["Si", "4e", 0, 0.686, 0.25], ["O", "4e", 0, 0.0596, 0.25], ["O", "8f", 0.0958, 0.2003, 0.6029], ["O", "8f", 0.1967, 0.4331, 0.9132]]}}, "values": {"volume_Å3_per_atom": 10.12, "density_g_per_cm3": 3.62, "formation_energy_eV_per_atom": -3.065, "band_gap_eV": 4.99, "least_direct_gap_eV": 5.18, "magnetic_order": "none"}, "notes_on_the_results": {"notes": ["Relaxed CaSi₂O₅: space group C2/c, 16 atoms in the primitive cell, 10.12 Å³ per atom, 3.62 g/cm³", "Neighbours: Ca has 9 O (7 at 2.26 to 2.42 and 2 at 3.05 Å) and 1 Si at 3.00 Å [2 more O at 3.39 Å]. Si1 has 6 O (2 at 1.72, 2 at 1.84 and 2 at 1.87 Å) [SiO₆ octahedron]. Si2 has 4 O at 1.64 Å [SiO₄ tetrahedron, angles 104 to 112°]. O1 has 2 Si at 1.72 Å (145° apart) and 1 Ca at 2.26 Å. O2 has 2 Si at 1.64 and 1.84 Å (127° apart) and 2 Ca at 2.36 and 2.42 Å. O3 has 2 Si at 1.64 and 1.87 Å (144° apart) and 2 Ca at 2.38 and 3.05 Å. The shortest Si–Si distance is 3.12 Å and Ca–Ca 3.80 Å.", "Formation energy: −3.065 eV per atom, from fcc Ca (space group Fm-3m), Si (space group Fd-3m) and O₂ molecules.", "Magnetism: no moments survive from a start with parallel spins.", "Band gap (vdW-DF3-opt2): 4.99 eV, indirect, from a point near k = (0.43, 0, −0.19) to Γ. The least direct gap is 5.18 eV, at Γ. Here k is in the reciprocal axes of the conventional cell."]}, "run_times": {"this_calculation": ["The learned potential PET-MAD, first guess at the structure, which DFT may not use (16 atoms): 13 s on 4 vCPUs (AMD EPYC).", "VASP, vdW-DF3-opt2 single point, 2 runs (16 atoms): 27 s (30 k-points, spin-polarised, light settings) and 46 s (144 k-points) on 32 vCPUs (AMD EPYC).", "The learned potential PET-OMat, finite-difference Hessian to precondition DFT's relaxation (16 atoms): 13 s on 4 vCPUs (AMD EPYC).", "VASP, vdW-DF3-opt2 relaxation (16 atoms, 30 k-points, 3 steps): 69 s on 32 vCPUs (AMD EPYC).", "VASP, vdW-DF3-opt2 single point with band energies (16 atoms, 63 k-points, bands at 130 k-points): 64 s on 32 vCPUs (AMD EPYC).", "Together these used 1.9 vCPU-hours."]}}